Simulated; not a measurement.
{"formula": "GeSi3O8", "space_group": "P3_221", "property": "spin–orbit splittings at the band edges", "method": {"name": "r²SCAN with spin–orbit coupling", "program": "dft", "known_error": "In our tests on 11 semiconductors with no atom heavier than tellurium, r²SCAN's split-off energies were typically 5% under the measured ones (in Carrier and Wei, arXiv:cond-mat/0403409), while its gaps are usually too narrow, and its spin splittings have had only one test against measurement (Sakano et al., arXiv:1205.3005)."}, "notes": ["The bands, and so the gap, were made self-consistent with spin–orbit coupling, with no atom moved.", "The remaining notes are on the crystal's structure and ground state.", "The gap in r²SCAN is typically 20 to 30% too narrow, by our tests."], "values": {"r²SCAN_gap_without_the_coupling_eV": 5.74, "r²SCAN_gap_with_the_coupling_eV": 5.74, "valence_top_at": "K", "conduction_bottom_at": "Γ", "valence_spin_splitting_meV": 0, "conduction_spin_splitting_meV": 0, "conduction_spin_splitting_coefficient_α_eV_Å": "under 0.05"}, "structure": {"cell": {"a": 9.877, "c": 5.465}, "sites": [["Ge", "3a", 0.2359, 0, "2/3"], ["Si", "3a", 0.7296, 0, "2/3"], ["Si", "6c", 0.232, 0.5026, 0.6811], ["O", "6c", 0.0582, 0.8527, 0.5585], ["O", "6c", 0.0658, 0.3701, 0.5717], ["O", "6c", 0.1408, 0.7072, 0.2306], ["O", "6c", 0.2095, 0.6407, 0.7957]], "relaxed_in": "r²SCAN", "starting_structure": "an ordered model of a disordered alloy, made by putting other elements into a structure from the Materials Project or the Crystallography Open Database and relaxing it with the learned potential PET-OMat"}, "ground_state": {"method": "r²SCAN", "program": "dft", "energy_above_hull_meV_per_atom": 22, "magnetic_order": "none"}, "notes_on_the_results": {"notes": ["Without the coupling, neither edge is a threefold level that lies clear of the other bands, so no split-off energy is given.", "Spins at the valence edge: the band's two branches lie within 1 meV of each other. The edge is a valley away from the k-points at which time reversal makes them meet, so it has no linear coefficient.", "Spins at the conduction edge: the band's two branches lie within 1 meV of each other. Near Γ they have no splitting that is linear in k, or one with a coefficient under 0.05 eV Å."]}, "run_times": {"this_property": ["r²SCAN+SOC single point with band energies (36 atoms, 36 k-points, with a search for the band edges over many further k-points): 91 s on 16 vCPUs (AMD EPYC)."]}}